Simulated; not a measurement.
{"formula": "Ti5Sn3Se", "space_group": "P6_3/mcm", "property": "Mössbauer parameters", "of": {"nucleus": "119Sn"}, "method": {"name": "r²SCAN", "program": "dft", "known_error": "In our tests its isomer shifts missed 27 measured ones by 0.12 mm/s on average, and its splittings were typically a quarter off, and too large for tin(II)."}, "notes": ["The parameters are for atoms at rest. Velocities are for the γ ray of 23.87 keV. The splitting has the sign of eQVzz, for the excited level's tabulated quadrupole moment Q of −132 mb (Stone, IAEA, INDC(NDS)-0833, 2021).", "The isomer shift is against CaSnO₃ or SnO₂, from the density at the nucleus by a straight line that is fitted to the measured shifts of 27 sites. How well it ranks similar crystals hasn't been tested.", "Spin–orbit coupling is left out, which can move the gradients at and beside Sn. In our tests it moved some heavy elements' by next to nothing, and Bi's in Bi₂Se₃ by over half."], "values": {"sites": {"Sn": {"isomer_shift_mm_per_s": 1.72, "quadrupole_splitting_mm_per_s": -1.16, "Vzz_1e21_V_per_m2": 13.0, "asymmetry": 0.67, "Vzz_axis": "along c"}}}, "structure": {"cell": {"a": 8.168, "c": 5.727}, "sites": [["Ti", "4d", "1/3", "2/3", 0], ["Ti", "6g", 0.2602, 0, 0.25], ["Sn", "6g", 0.6011, 0, 0.25], ["Se", "2b", 0, 0, 0]], "relaxed_in": "r²SCAN", "starting_structure": "a guess, made by putting other elements into another crystal's structure, and relaxing or resizing it with learned potentials"}, "ground_state": {"method": "r²SCAN", "program": "dft", "energy_above_hull_meV_per_atom": 3, "magnetic_order": "none"}, "notes_on_the_results": {"notes": ["By Löwdin's projections, Sn's valence shell holds 1.40 s and 3.24 p electrons, of which the p orbital along the axis of Vzz holds 0.99 electrons, and the two across it 1.12 each on average. These counts move charge from anions to cations, so they compare only between sites with like neighbours, and to about 0.03 electron. In our tests an imbalance of under 0.2 electron followed the gradient poorly. In a few test crystals an s electron was worth about +3.6 mm/s of shift, and a p electron −0.4."]}, "run_times": {"this_property": ["r²SCAN single point with electric field gradients (18 atoms, 704 k-points): 15 s on 16 vCPUs (AMD EPYC).", "r²SCAN single point with electric field gradients (18 atoms, 324 k-points): 27 s on 4 vCPUs (AMD EPYC).", "r²SCAN single point (18 atoms, 324 k-points): 37 s on 4 vCPUs (AMD EPYC).", "Together these used 8.3 vCPU-minutes."]}}